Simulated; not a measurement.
{"formula": "SrMgAgAu", "space_group": "R3m", "property": "orbital make-up of the electronic states", "method": {"name": "r²SCAN, with Löwdin's projections of the states", "program": "our DFT code", "known_error": "In our tests on 61 crystals, our DFT code and VASP agreed within 0.05 eV on a centre and 1 point on a share nine times in ten, but another choice of orbitals often changes a share by 10 to 60% of itself, and typically moves a centre by 0.1 eV, or by 0.3 for an early metal's d and 0.7 for a metal's p."}, "notes": ["Our DFT code projects the states on free atoms' orbitals, made orthogonal by Löwdin's method, and our own script averages over energy, so counts and shares are approximate.", "A shell's centre is the mean energy of the middle 80% of its filled states, over all its element's atoms, and its marks are the means around their 10% and 90% points. Its count includes its share of the bonds, so a formally empty shell has one too.", "Energies are from the Fermi level, and states are counted down to −12 eV. A shell may have gaps between its marks, so its centre is a mean and needn't be a level. Weight in a distant band can pull a mark far out, and the centre too.", "Densities of states are of both spins, and are converged to about 5%, except beside narrow peaks and in dips. Those at the Fermi level are averaged over about 0.1 eV, so beside a steep edge they take in its tail.", "The empty d shell of Sr is projected on for the shares, and not for the counts.", "The d shell of Sr is wide enough to take in part of the neighbours' states, so its weight at the Fermi level can be too high.", "These states are calculated without spin–orbit coupling, which would split Au 5d."], "caution": "Some of these results are doubtful; see the notes after them.", "values": {"filled_shells": {"Ag 4d": {"electrons_per_atom": 9.9, "centre_eV": -5.22, "lower_mark_eV": -5.9, "upper_mark_eV": -4.2}, "Au 5d": {"electrons_per_atom": 9.8, "centre_eV": -4.84, "lower_mark_eV": -5.8, "upper_mark_eV": -4.1}}, "states_at_the_fermi_level_per_eV_per_atom": 0.43, "mean_states_per_eV_per_atom_in_ranges_from_the_fermi_level": {"−1.5 to 0 eV": 0.33, "−0.3 to 0 eV": 0.38, "0 to 0.3 eV": 0.52, "0 to 1.5 eV": 0.56}, "shares_at_the_fermi_level_percent": {"Sr 4d": 33, "Au 5d": 2, "Ag 4d": 1, "the rest": 63}, "states_at_the_fermi_level_per_eV_per_atom_of_its_element": {"Sr 4d": 0.57, "Ag 4d": 0.026, "Au 5d": 0.041}}, "structure": {"cell": {"a": 4.709, "c": 15.874}, "sites": [["Sr", "3a", 0, 0, 0], ["Mg", "3a", 0, 0, 0.4939], ["Ag", "3a", 0, 0, 0.2029], ["Au", "3a", 0, 0, 0.7977]], "relaxed_in": "r²SCAN", "starting_structure": "a calculated one from the Alexandria database"}, "ground_state": {"method": "r²SCAN", "program": "our DFT code", "energy_above_hull_meV_per_atom": 38, "magnetic_order": "none"}, "notes_on_the_results": {"notes": ["Within 1.5 eV of the Fermi level the density of states, per eV and atom and averaged over about 0.1 eV, is highest (0.65) at +1.10 eV. Within 1.5 eV of the Fermi level it is lowest (0.27) at the lower end of that range.", "The rest of the states lies in shells that aren't named, such as most elements' outer s, or in no orbital, as between the atoms. At the Fermi level it is so large that the named shells are a poor description. Most metals' empty p shells aren't projected on, so their neighbours' counts and shares take in part of that weight."]}, "run_times": {"this_property": ["Our DFT code, r²SCAN single point with density of states, 2 runs (4 atoms, 9×9×9 k-mesh, 17×17×17 k-mesh for the density of states): 80 s to 2.5 min each on 4 vCPUs (Intel Xeon).", "Of these, the runs added for the analysis of the shells (methods run: r²SCAN) used 9.8 vCPU-minutes.", "Of these, the runs added for the analysis of the Fermi level (methods run: r²SCAN) used 5.3 vCPU-minutes.", "A calculation may also rest on runs that weren't added for it."]}}